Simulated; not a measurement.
{"formula": "MoN", "space_group": "P6_3/mmc", "property": "orbital make-up of the electronic states", "method": {"name": "r²SCAN, with Löwdin's projections of the states", "program": "our DFT code", "known_error": "In our tests on 61 crystals, our DFT code and VASP agreed within 0.05 eV on a centre and 1 point on a share nine times in ten, but another choice of orbitals often changes a share by 10 to 60% of itself, and typically moves a centre by 0.1 eV, or by 0.3 for an early metal's d and 0.7 for a metal's p."}, "notes": ["Our DFT code projects the states on free atoms' orbitals, made orthogonal by Löwdin's method, and our own script averages over energy, so counts and shares are approximate.", "A shell's centre is the mean energy of the middle 80% of its filled states, over all its element's atoms, and its marks are the means around their 10% and 90% points. Its count includes its share of the bonds, so a formally empty shell has one too.", "What a shell has below the lowest energy that is counted, as in the 2s bands of N, O and F, is left out, so its count can be short.", "Energies are from the Fermi level, and states are counted down to −12 eV. A shell may have gaps between its marks, so its centre is a mean and needn't be a level. Weight in a distant band can pull a mark far out, and the centre too.", "Densities of states are of both spins, and are converged to about 5%, except beside narrow peaks and in dips. Those at the Fermi level are averaged over about 0.1 eV, so beside a steep edge they take in its tail.", "The rest of the states lies in shells that aren't named, such as most elements' outer s, or in no orbital, as between the atoms. Most metals' empty p shells aren't projected on, so their neighbours' counts and shares take in part of that weight.", "The remaining notes are on the crystal's structure and ground state.", "A measured crystal that otherwise matches it is reported with a distortion to a lower symmetry, which the calculated one lacks."], "caution": "The crystal's structure or ground state is in some doubt; see the notes after the results.", "values": {"filled_shells": {"Mo 4d": {"electrons_per_atom": 4.5, "centre_eV": -4.0, "lower_mark_eV": -7.7, "upper_mark_eV": -0.7}, "N 2p": {"electrons_per_atom": 4.0, "centre_eV": -5.97, "lower_mark_eV": -8.0, "upper_mark_eV": -2.9}}, "states_at_the_fermi_level_per_eV_per_atom": 0.45, "mean_states_per_eV_per_atom_in_ranges_from_the_fermi_level": {"−1.5 to 0 eV": 0.36, "−0.3 to 0 eV": 0.46, "0 to 0.3 eV": 0.46, "0 to 1.5 eV": 0.52}, "shares_at_the_fermi_level_percent": {"Mo 4d": 78, "N 2p": 18, "the rest": 4}, "states_at_the_fermi_level_per_eV_per_atom_of_its_element": {"Mo 4d": 0.7, "N 2p": 0.16}}, "structure": {"cell": {"a": 2.847, "c": 5.673}, "sites": [["Mo", "2a", 0, 0, 0], ["N", "2c", "1/3", "2/3", 0.25]], "relaxed_in": "r²SCAN", "starting_structure": "a calculated one from the Materials Project"}, "ground_state": {"method": "r²SCAN", "program": "our DFT code", "energy_above_hull_meV_per_atom": 60, "magnetic_order": "none"}, "notes_on_the_results": {"notes": ["Within 1.5 eV of the Fermi level the density of states, per eV and atom and averaged over about 0.1 eV, is highest (0.60) at +0.85 eV. Within 1.5 eV of the Fermi level it is lowest (0.25) at −1.20 eV.", "The remaining notes are on the crystal's structure and ground state.", "Another structure of this formula, a measured one (COD 1532798) in space group P6_3mc, lies 27 meV per atom below the crystal."]}, "run_times": {"this_property": ["Our DFT code, r²SCAN single point with density of states (4 atoms, 1,176 k-points, 8,112-point k-mesh for the density of states): 13 s on 4 vCPUs (AMD EPYC)."]}}